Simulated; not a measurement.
{"formula": "Y(HCO2)3", "space_group": "R3m", "property": "relaxed structure and formation energy", "method": {"name": "r²SCAN", "program": "dft", "known_error": "On oxides and halides in our tests, it missed measured formation enthalpies by 0.07 eV per atom and volumes by 1% on average. Its competing phases and elements may have used any of our builds. Put on one zero, their energies agreed within 0.13 meV per atom in nine of ten, but about one magnetic run in fifty ended in another state."}, "notes": ["A learned potential took the relaxation's first steps, and DFT finished it. No distortion of lower symmetry was looked for, except any that an order of spins or orbitals brings, so the crystal may be unstable against one.", "The hull is built from a list of measured and predicted phases of these elements, in the same method. Most of those were relaxed by a learned potential and then loosely by DFT, which in a few left the potential's cell as it was.", "In our tests the cohesive energies of 22 transition metals missed by 0.4 eV per atom on average, and a compound carries its elements' errors in proportion.", "The formation energy leaves out zero-point energy, which matters with so much hydrogen.", "An organic compound can lie far above the hull and still keep, since its bonds change only over high barriers.", "A label such as O1 counts that element's sites, in the structure's order.", "Our list of phases has no other structure of this formula, so none was compared.", "The gap in r²SCAN is typically 20 to 30% too narrow, by our tests."], "structure": {"cell": {"a": 10.361, "c": 3.963}, "sites": [["Y", "3a", 0, 0, 0], ["H", "9b", 0.1612, 0.8388, 0.4754], ["C", "9b", 0.1796, 0.8204, 0.2119], ["O", "9b", 0.1315, 0.8685, 0.9831], ["O", "9b", 0.2492, 0.7508, 0.1608]], "relaxed_in": "r²SCAN", "before_relaxation": {"source": "a calculated one from the Materials Project", "space_group": "R3m", "cell": {"a": 10.501, "c": 3.995}, "sites": [["Y", "3a", 0, 0, 0], ["H", "9b", 0.1613, 0.8387, 0.4726], ["C", "9b", 0.1796, 0.8204, 0.2095], ["O", "9b", 0.1317, 0.8683, 0.98], ["O", "9b", 0.2491, 0.7509, 0.1595]]}}, "values": {"formation_energy_eV_per_atom": -1.543, "energy_above_hull_meV_per_atom": 129, "cohesive_energy_eV_per_atom": 5.47, "band_gap_eV": 4.56, "gap_is_direct": true, "least_direct_gap_eV": 4.56, "density_g_per_cm3": 3.03, "volume_Å3_per_atom": 9.45, "magnetic_order": "none", "dimensions_of_bonding": 3, "is_polar": true, "nearest_neighbours_Å": {"H–C": 1.09, "C–O": 1.25, "Y–O": 2.36}, "neighbours": {"Y": "9 O (3 at 2.36, 3 at 2.47 and 3 at 2.51 Å)", "H": "1 C at 1.09 Å", "C": "1 H at 1.09 Å and 2 O at 1.25 and 1.27 Å (O–C–O 124°)", "O1": "1 C at 1.25 Å and 1 Y at 2.36 Å", "O2": "1 C at 1.27 Å and 2 Y at 2.47 and 2.51 Å"}, "shortest_distances_of_other_pairs_Å": {"Y–Y": 3.96}, "lowest_mixture_of_other_formulas": [{"formula": "Y2(CO3)3", "space_group": "I2_13", "share_of_atoms": 0.538, "formation_energy_eV_per_atom": -2.433, "structure_is_by_analogy": true}, {"formula": "H2O", "space_group": "Cmc2_1", "share_of_atoms": 0.346, "formation_energy_eV_per_atom": -1.045, "structure_is_from": "the Materials Project"}, {"formula": "C", "share_of_atoms": 0.115}], "energy_above_that_mixture_meV_per_atom": 129}, "notes_on_the_results": {"notes": ["Through its 9 O, Y shares faces with 2 Y. That count leaves out C.", "The formation energy is relative to hcp Y (ferromagnetic in r²SCAN, unlike the real metal; the moments lower that metal by about 40 meV per Y atom), H₂ molecules, graphite and O₂ molecules.", "The relaxed crystal is itself among the listed phases, one from the Materials Project, and the Materials Project or the COD lists a sample in its space group.", "No moments survive from a start with parallel spins.", "The band gap is direct, at the zone-boundary point k = (0, 1, 0.5). Here k is in the reciprocal axes of the conventional cell."]}, "run_times": {"relaxation_and_ground_state": ["r²SCAN single point, 2 runs (13 atoms): 10 s (432 k-points) and 23 s (112 k-points, spin-polarised) on 4 vCPUs.", "r²SCAN relaxation (13 atoms, 112 k-points, 6 steps): 26 s on 4 vCPUs (Intel Xeon).", "r²SCAN single point with band energies, 3 runs (13 atoms, 112 k-points): from 8 s (bands at 17 k-points) to 21 s (bands at 83 k-points) on 4 vCPUs (Intel Xeon), summing to 41 s.", "Together these used 6.7 vCPU-minutes."]}}